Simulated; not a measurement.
{"formula": "Sr4PbCeO8", "space_group": "P2/m", "property": "refractive index and optical absorption", "method": {"name": "r²SCAN by independent particles, moved to HSE06's gap, without excitons, local fields, phonons or spin–orbit coupling", "program": "dft", "known_error": "In our tests on 54 crystals with direct gaps over 1.2 eV, it missed the refractive index measured below the gap by 3% on average, while Abbe numbers were about a quarter too high, and absorption near the edge was often only half the measured."}, "notes": ["If p, d or f levels of Pb form a band edge, spin–orbit coupling mixes them, which can brighten a weak or forbidden transition, though not one that parity forbids, and can shrink the spread between polarisations. r²SCAN misplaces the f levels of Ce, so the transitions from or to them are unreliable.", "The onsets share the error of HSE06's gap. In our three tests on gaps that end in an empty f level, HSE06 without spin–orbit coupling lay 0 to 1.1 eV above the measured optical gap.", "The remaining notes are on the crystal's structure and ground state.", "The gap in r²SCAN is typically 20 to 30% too narrow, by our tests."], "values": {"refractive_index_at_long_wavelengths": 2.0, "electronic_permittivity": 4.0, "refractive_index_at_589_nm": 2.07, "refractive_index_at_589_nm_by_polarisation": {"at 3° from a": 2.03, "nearly perpendicular to the ab plane": 2.08, "along b": 2.09}, "birefringence_at_long_wavelengths": 0.05, "birefringence_at_589_nm": 0.057, "abbe_number": 19, "onset_of_direct_absorption_at_1_per_μm_eV": 3.3, "onset_above_band_gap_eV": 0.24, "onset_of_direct_absorption_at_10_per_μm_eV": 3.92, "direct_absorption_at_589_nm_per_μm": 0, "efficiency_of_an_ideal_solar_cell_0.5_μm_thick_by_direct_absorption_percent": 1.7}, "structure": {"cell": {"a": 6.142, "b": 3.569, "c": 10.24, "beta": 91.4}, "sites": [["Sr", "2m", 0.0702, 0, 0.6848], ["Sr", "2m", 0.4312, 0, 0.176], ["Pb", "1b", 0, 0.5, 0], ["Ce", "1h", 0.5, 0.5, 0.5], ["O", "2m", 0.2229, 0, 0.9508], ["O", "2m", 0.2718, 0, 0.4538], ["O", "2n", 0.139, 0.5, 0.1912], ["O", "2n", 0.3635, 0.5, 0.6957]], "relaxed_in": "r²SCAN", "starting_structure": "a calculated one, made by putting other elements into a structure from the Materials Project or the Crystallography Open Database and relaxing it with the learned potential PET-OMat"}, "ground_state": {"method": "r²SCAN", "program": "dft", "energy_above_hull_meV_per_atom": 3, "magnetic_order": "none"}, "notes_on_the_results": {"notes": ["Every transition is moved up by 1.01 eV, which makes the least direct gap 3.27 eV, as in HSE06. The band gap in HSE06 is 3.06 eV, and without phonons nothing is absorbed between the two.", "The transition across r²SCAN's least direct gap, at Γ, is weak: its Kane energy 2|p|²/m is 0.31 eV, as a mean over polarisations. The first transition at that point whose mean Kane energy is 1 eV or more lies 0.38 eV higher.", "Some polarisation reaches 1 per μm at 3.27 eV, and at 3.75 eV all of them do, a spread of 0.48 eV. The first polarisation lies at 44° from c and the last along b, 90° apart.", "Up to 10 eV, the mean ε₂, smoothed by 0.1 eV, has peaks of 2.6 at 4.6 eV and 3.1 at 7.1 eV.", "Sunlight (AM1.5G) offers 1.6 mA/cm² above the band gap of 3.06 eV, of which a film 500 nm thick on a mirror, with no reflection at its front, absorbs 0.7 by direct transitions. With only the radiative loss of a perfect absorber with that gap, a film's efficiency would be 1.7%."]}, "run_times": {"this_property": ["HSE06 single point with band energies (14 atoms, 48 k-points, bands at 2 k-points): 45 s on 16 vCPUs (AMD EPYC).", "r²SCAN single point with independent-particle optics (14 atoms, 72 k-points, 136 bands, k·p interpolation between the k-points): 86 s on 4 vCPUs (Intel Xeon).", "r²SCAN single point with independent-particle optics (14 atoms, 72 k-points, 1 k-point for the optics, 54 empty bands): 37 s on 4 vCPUs (Intel Xeon).", "Together these used 20 vCPU-minutes."]}}